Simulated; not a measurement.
{"material": "amorphous Ge₃₉Se₅₃S₈", "family": "infrared chalcogenide glasses", "design": {"base": "Se", "second": "Ge", "second_percent": 39, "third": "S", "third_percent": 8, "fourth": null, "fourth_percent": 0}, "nominal_atomic_percent": {"Ge": 39.0, "S": 8.0, "Se": 53.0}, "method": "A learned potential (a NEP) cooled 6 melts of about 100 atoms (starting temperature 1200 K) at 0.7 K/ps, under 0.3 GPa, and another, PET-MAD, annealed them. r²SCAN+rVV10 then relaxed each glass's atoms and volume at 0 K. The melts were cooled under a load, which was chosen to bring six trial glasses near their measured densities. So fast a quench leaves more disorder than a real glass has, and the composition may really crystallise or unmix. VASP then calculated the cells in r²SCAN+rVV10 at one k-point, without spin. A learned potential proposes how the ions follow a strain or a field, and directions in which it slides are pinned. That can leave one cell's modulus a fifth too high. The moduli are Voigt's averages, an upper bound. Neighbours are counted within 0.4 Å of the sum of their covalent radii but not across four-membered rings, and their means are over the atoms. The mean bond length averages each kind of bond's median. The formation energy is from the elements' crystals and molecules, with no correction. The electrons' responses are plain r²SCAN's. The spectrum is of independent electrons on a finer mesh, with the empty bands raised by HSE06's shift. Tauc's line is fitted where α is 100,000 to 400,000 per cm. The index is at 1550 nm, from that spectrum alone. The index leaves out the defects' absorption, below the Tauc gap or under 0.25 eV in r²SCAN. A nearly gapless cell's index can be a fifth from the others'.", "check_against_measurements": {"summary": "Against measurements on chalcogenide films and glasses, this method's mean error, and its root-mean-square error in a change, were: density 3% low and 4% (32 cases, and 1 with no value); Young's modulus 14% low and 20% (32 cases); index 7% high and 11% (18 cases); dielectric constant κ 4% high and 24% (8 cases, and 2 with no value); Tauc gap 22% low and 29% (27 cases). Over amorphous materials of all sorts, they were 1% high and 2% for 50 bond lengths, and 1% high and 13% for 53 coordination numbers. Between like materials the Tauc gap did no better than predicting no change. There were too few cases to judge dielectric constant κ. No formation energy or thermal conductivity was compared.", "properties": {"density": {"bar": "met", "least_change_taken_as_resolved": "10%"}, "Young's modulus": {"bar": "missed, with an error in a change of 20%, against a bar of 13% and 44% for predicting no change", "least_change_taken_as_resolved": "22%"}, "refractive index": {"bar": "missed, with an error in a change of 11%, against a bar of 3.5% and 22% for predicting no change", "least_change_taken_as_resolved": "13%"}, "mean bond length": {"bar": "missed, with an error in a change of 2.7% among films, against a bar of 2% and 22% for predicting no change", "least_change_taken_as_resolved": "4%"}, "mean coordination number": {"bar": "missed, with an error in a change of 13% (15% among films), against a bar of 10% and 69% for predicting no change", "least_change_taken_as_resolved": "17%"}}, "failed": {"Tauc gap, between like materials": "an error in a change of 29%, against a bar of 9% and 24% for predicting no change"}}, "remarks": ["Tauc's line is fitted to the cells' mean r²SCAN spectrum of independent electrons, raised by that much, where α is 100,000 to 400,000 cm⁻¹."], "density_g_per_cm3": {"mean": 4.263, "standard_error": 0.045, "cells": 6}, "youngs_modulus_gpa": {"mean": 21.788, "standard_error": 1.321, "cells": 6}, "refractive_index": {"mean": 2.721, "standard_error": 0.017, "cells": 4}, "static_dielectric_constant": {"mean": 12.472, "standard_error": 0.717, "cells": 4}, "tauc_gap_ev": {"mean": 1.458, "standard_error": 0.052, "cells": 4}, "mean_coordination": {"mean": 2.747, "standard_error": 0.016, "cells": 6}, "mean_bond_length_angstrom": {"mean": 2.386, "standard_error": 0.002, "cells": 6}, "formation_energy_ev_per_atom": {"mean": -0.192, "standard_error": 0.003, "cells": 6}, "neighbours": {"Ge": {"Ge": {"number": 0.248, "median_distance_angstrom": 2.567}, "S": {"number": 0.432, "median_distance_angstrom": 2.259}, "Se": {"number": 2.966, "median_distance_angstrom": 2.397}}, "S": {"Ge": {"number": 2.104, "median_distance_angstrom": 2.259}}, "Se": {"Ge": {"number": 2.182, "median_distance_angstrom": 2.397}}}, "spectrum": {"note": "Near and below the gap it includes the defect states that so fast a quench leaves.", "photon_energy_ev": [0.5, 1.0, 1.5, 2.0, 2.5, 3.0, 3.5, 4.0, 4.5], "epsilon_2": [0.0, 0.0, 0.226, 1.779, 3.337, 4.895, 6.275, 7.074, 8.326]}, "notes_on_the_results": {"remarks": ["HSE06's highest filled and lowest empty levels at Γ, which may be a defect's, lie 1.64, 1.29, 1.34, 1.57 eV apart in the cells. It puts the six levels on each side of the gap 0.49 eV further apart, on average, than r²SCAN does.", "The cells' own indices are 2.748, 2.734, 2.671, 2.732, and those cells' mean density is 4.296 g/cm³."]}, "run_times": ["melt and quench on a learned NEP in LAMMPS, and an anneal on PET-MAD-S 1.6, 6 runs (100 atoms): 791 to 1,553 s each on 4 vCPUs (AMD EPYC).", "r²SCAN+rVV10 relaxation in VASP, 6 runs (100 atoms): 413 to 3,559 s each on 16 vCPUs (AMD EPYC).", "r²SCAN response to a field in VASP, 4 runs (100 atoms): 1,099 to 2,267 s each on 16 vCPUs (AMD EPYC, Intel Xeon).", "r²SCAN+rVV10 force constants in VASP, 4 runs (100 atoms): 463 to 711 s each on 16 vCPUs (AMD EPYC).", "r²SCAN+rVV10 elastic constants in VASP, 6 runs (100 atoms): 854 to 1,488 s each on 16 vCPUs (AMD EPYC, Intel Xeon).", "HSE06 levels in VASP, 4 runs (100 atoms): 123 to 254 s each on 16 vCPUs (AMD EPYC).", "r²SCAN optical spectrum in VASP, 4 runs (100 atoms): 402 to 1,137 s each on 16 vCPUs (AMD EPYC, Intel Xeon)."]}